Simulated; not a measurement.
{"formula": "Y2ZnAs", "space_group": "Amm2", "property": "Bader charges", "method": {"name": "r²SCAN, with Bader's analysis of the density", "program": "our DFT code", "known_error": "In our tests on over 100 crystals, our DFT code's and VASP's mean charges of an element differed by 0.01 e in the median, and by about 0.3 e at most, in perchlorates, where our DFT code's match a calculation with all the electrons."}, "notes": ["Sites are numbered by element in the order of the structure's list, and are given only where an element's atoms differ by 0.05 e or more.", "A Bader charge is not an oxidation state: in a salt it's usually smaller, and in an alloy it also counts how the atoms share the space.", "Our own script averages the atoms' charges, and gives any maximum of the density on a bond between two like atoms of a non-metal or metalloid to those atoms.", "Electrons between the atoms, as in an electride, count as an atom's unless the density has a maximum there."], "caution": "The crystal's structure or ground state is in some doubt; see the notes after the results.", "structure": {"cell": {"a": 4.011, "b": 4.182, "c": 10.855}, "sites": [["Y", "2a", 0, 0, 0], ["Y", "2b", 0.5, 0, 0.285], ["Zn", "2a", 0, 0, 0.7249], ["As", "2b", 0.5, 0, 0.5643]], "relaxed_in": "r²SCAN", "starting_structure": "a calculated one from the Alexandria database"}, "values": {"mean_charges_e": {"Y": 1.52, "Zn": -1.24, "As": -1.81}, "charges_of_unlike_sites_e": {"Y1": 1.55, "Y2": 1.5}, "mean_basin_volumes_Å3": {"Y": 17.6, "Zn": 25.7, "As": 30.1}}, "ground_state": {"method": "r²SCAN", "program": "our DFT code", "energy_above_hull_meV_per_atom": 117, "magnetic_order": "antiferromagnetic", "kind_of_order_is_decided_in_this_method": false}, "notes_on_the_results": {"notes": ["The remaining notes are on the crystal's structure and ground state.", "The magnetic order is undecided, since the lowest states are too close to rank with confidence. Only some starts reach its moments, and DFT often gives such a metal moments that the real one lacks, so this one's may not be real."]}, "run_times": {"this_property": ["Our DFT code, r²SCAN single point with Bader charges (8 atoms, 1,152 k-points, spin-polarised): 1.9 min on 16 vCPUs (Intel Xeon)."]}}